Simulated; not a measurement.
{"material": "amorphous SiO₂/largely crystalline HfO₂ with an oxide layer of Ac, at 3.6×10¹⁴ cations/cm²", "family": "thinner and thicker dipole layers between amorphous silica and largely crystalline hafnia", "design": {"dopant": "Ac", "codopant": null, "share": 50, "cations": 4}, "added_cations_1e14_per_cm2": {"Ac": 3.63}, "method": "Learned potentials made this structure. NEP89 quenched the two films, and PET-MAD relaxed them, and then, with every mass set to 25 u, melted the middle of the stack at 5000 K, held it at 3200 K for 4.5 ps, cooled it to 1400 K in 9 ps and then to 100 K, and relaxed it. r²SCAN at 500 eV (PAW, Γ point, dipole correction) then relaxed it for up to 12 steps, towards 0.12 eV/Å. Atoms tagged 0 stayed where the potentials put them, and those tagged 2 moved as one body. The undoped stacks' and crystalline oxides' values were calculated beforehand in the DFT code, with the same PAW files. A threshold shift is the vacuum step of a blank, which is the same stack with a layer of HfO₂, less this stack's. The blank's layer has as many cations as this one. What HSE06 adds to the blank is taken from a blank with eight. No cell was tested for whether bonds still join the silica to the hafnia.", "check_against_measurements": "At this dose the method failed its check. With La, Al and Y, mean shifts from the blank were 0.165 V off, where predicting no shift gives 0.166, though the three came out in the measured order. From the stack with no layer, which wasn't the check's zero, they were 0.05 V off. The measured values were interpolated or scaled from other doses, and the other elements and quantities are unchecked at this one. No measured shift was compared for Ac.", "limits": "There is no silicon channel, gate metal or fixed charge, and the layer was put at the interface by hand. The potentials have no explicit long-range electrostatics. PET-MAD's energies favour large dipoles more than r²SCAN's do, so it probably exaggerates differences between layers. The slab's free faces can set its gap. The melt's height is fixed by an assumed volume for each oxide, which the added thickness mostly repeats.", "note": "This is one small glass. Its step scatters from glass to glass by 0.6 to 1.2 V, depending on the layer, so only the mean of many is a prediction. A state's shares are as the DFT code divides it among the atoms, and another division would give other shares.", "zero_of_the_shifts": "The blank only adds HfO₂ to HfO₂, which should shift nothing, yet its vacuum step lies 0.21 ± 0.05 V from that of the stack with no layer, for an unknown cause. So the zero of these shifts is unsure by about that much, and those from the blank were mostly more negative than the measured ones.", "threshold_shift_of_all_cells_V": {"mean": -0.321, "standard_error": 0.074, "cells": 128, "mean_from_the_stack_with_no_layer": -0.108}, "r2SCAN": {"vacuum_step_hafnia_less_silica_eV": -0.895, "slab_gap_eV": 4.17, "highest_filled_state_shares": {"O": 0.95, "Si": 0.0, "Hf": 0.04, "Ac": 0.0}, "lowest_empty_state_shares": {"O": 0.51, "Si": 0.02, "Hf": 0.36, "Ac": 0.1}, "threshold_shift_V": -0.947, "largest_force_left_eV_per_angstrom": 0.099, "dopants": {"Ac": {"effective_coordination_number": 5.22, "oxygen_bond_angstrom": 2.5, "share_of_its_oxygens_on_Si": 0.38, "share_of_its_oxygens_on_Hf": 0.71}}, "Si_O_Si_bridges": 44, "oxygens_on_one_Si": 8, "O_O_bonds": 0}, "structure_from_the_learned_potentials": {"cell_angstrom": [10.5, 10.5, 28.0], "elements": "O Si O Si O O O Si Si Si Si O O O O O O O Si O O O O O O O O Si Si O O O Si Si Si Si O O O O O Si O Si Si O O Si O O O Si Si Si O O Si O O O O O O O O O O Si Si O O Si O O O Hf Hf O O O O Hf Hf O O Hf O O O Hf Hf O Hf O O O O O O Hf Hf Hf O Hf Hf O O O O O O O O O Hf Hf Hf O O O O Hf Hf O O O Hf O O Hf O Hf Hf O Hf O O O O Hf O O O O O O Ac O O Ac Ac O Ac O", "tags": "0001110010001000011100110010001011000011000011100001111111001111101111101221112211222212211111211122221112111111111222212222221111212121221222221111111111", "positions_angstrom": [[5.39, 8.342, 5.686], [2.246, 3.444, 5.77], [2.34, 6.485, 7.754], [2.379, 9.082, 11.293], [8.963, 5.214, 10.459], [6.134, 9.125, 12.712], [1.194, 2.421, 5.052], [0.856, 8.887, 6.268], [8.988, 4.105, 9.302], [4.861, 2.137, 6.384], [2.404, 6.354, 6.125], [0.125, 1.775, 7.377], [9.785, 9.483, 10.132], [1.341, 10.381, 5.831], [5.27, 7.155, 8.001], [6.27, 3.005, 6.396], [5.158, 4.375, 8.245], [4.452, 2.946, 10.568], [1.557, 1.538, 11.195], [5.472, 6.644, 12.352], [3.773, 2.955, 5.477], [7.704, 4.504, 8.28], [7.869, 8.194, 14.556], [2.722, 1.98, 14.721], [3.962, 6.274, 5.756], [1.108, 8.76, 7.866], [2.481, 8.246, 9.903], [6.443, 4.4, 7.249], [5.823, 9.786, 6.3], [7.312, 9.922, 5.711], [7.599, 0.26, 10.286], [1.628, 7.661, 5.53], [5.049, 2.412, 12.013], [7.367, 1.847, 10.282], [0.986, 2.712, 8.357], [5.941, 8.342, 8.857], [6.418, 5.698, 6.257], [5.719, 9.681, 7.928], [2.449, 0.178, 11.142], [0.947, 8.822, 12.054], [4.353, 1.982, 7.935], [0.433, 1.247, 5.874], [5.031, 0.62, 5.826], [8.786, 10.09, 6.263], [9.892, 8.911, 11.643], [5.271, 8.428, 10.305], [3.587, 8.573, 12.261], [1.553, 7.498, 8.767], [9.752, 8.802, 6.0], [9.444, 0.815, 5.412], [1.853, 4.984, 5.435], [2.871, 3.169, 13.579], [10.112, 6.179, 11.069], [5.112, 8.115, 11.883], [0.096, 1.359, 11.813], [2.264, 2.656, 12.175], [7.487, 9.363, 13.524], [6.432, 2.266, 9.1], [0.121, 3.906, 9.004], [8.699, 10.322, 7.879], [7.558, 8.327, 9.133], [6.727, 2.36, 11.731], [4.712, 1.019, 12.656], [0.496, 6.687, 9.75], [1.629, 1.992, 9.635], [2.088, 3.343, 7.369], [9.252, 7.442, 11.642], [8.41, 9.702, 9.317], [4.973, 2.955, 9.036], [8.72, 2.678, 10.081], [7.386, 0.281, 14.348], [5.295, 6.881, 6.4], [3.861, 0.73, 18.626], [7.782, 0.593, 22.944], [7.454, 9.343, 21.13], [4.937, 9.39, 18.737], [1.464, 0.686, 15.845], [1.065, 3.66, 19.305], [10.223, 0.598, 22.893], [4.926, 9.349, 20.934], [0.96, 7.834, 19.295], [0.664, 5.697, 14.44], [1.092, 4.093, 21.419], [2.532, 4.092, 22.946], [4.973, 7.598, 22.892], [8.928, 5.843, 22.519], [8.658, 9.355, 17.099], [7.782, 4.093, 22.948], [2.205, 2.343, 21.131], [8.193, 3.79, 16.368], [9.639, 9.061, 15.371], [1.71, 6.345, 16.194], [5.43, 2.559, 18.733], [6.331, 0.648, 19.254], [2.532, 0.592, 22.945], [10.372, 0.377, 14.741], [0.684, 9.442, 16.871], [8.943, 0.519, 19.03], [7.454, 2.344, 21.132], [3.677, 5.842, 22.52], [3.678, 9.341, 22.519], [6.342, 4.094, 21.42], [0.286, 5.533, 12.399], [7.379, 6.067, 18.721], [10.09, 9.185, 18.751], [2.204, 9.343, 21.131], [6.374, 2.23, 16.977], [6.244, 7.646, 19.204], [3.759, 3.406, 18.242], [6.43, 4.188, 19.298], [7.093, 5.467, 16.824], [9.051, 4.115, 18.345], [4.518, 3.481, 13.208], [2.956, 9.897, 15.499], [9.968, 2.268, 18.727], [1.091, 0.593, 21.42], [8.928, 2.344, 22.521], [10.223, 4.098, 22.89], [10.177, 2.35, 20.935], [7.488, 3.594, 14.528], [7.783, 7.593, 22.945], [1.092, 7.593, 21.417], [8.928, 9.343, 22.52], [2.532, 7.592, 22.943], [10.176, 9.352, 20.934], [10.176, 5.852, 20.934], [7.533, 0.486, 17.551], [1.148, 2.047, 17.279], [8.934, 1.919, 16.87], [2.897, 7.963, 16.224], [2.204, 5.842, 21.131], [2.437, 2.1, 18.88], [6.342, 7.593, 21.419], [9.88, 4.658, 15.552], [6.341, 0.592, 21.419], [4.423, 7.255, 15.326], [7.455, 5.842, 21.133], [10.223, 7.598, 22.89], [5.862, 9.892, 17.012], [3.677, 2.342, 22.521], [4.927, 2.349, 20.937], [4.972, 4.097, 22.892], [4.973, 0.595, 22.891], [4.926, 5.852, 20.936], [8.896, 9.725, 12.684], [0.957, 0.656, 19.345], [4.967, 0.646, 14.964], [9.016, 7.198, 18.561], [0.165, 7.629, 14.603], [8.96, 1.962, 13.302], [0.522, 5.767, 18.234], [2.286, 4.534, 14.141], [5.923, 5.792, 14.425], [3.532, 8.259, 18.02]]}, "structure_after_r2SCAN": {"cell_angstrom": [10.5, 10.5, 28.0], "elements": "O Si O Si O O O Si Si Si Si O O O O O O O Si O O O O O O O O Si Si O O O Si Si Si Si O O O O O Si O Si Si O O Si O O O Si Si Si O O Si O O O O O O O O O O Si Si O O Si O O O Hf Hf O O O O Hf Hf O O Hf O O O Hf Hf O Hf O O O O O O Hf Hf Hf O Hf Hf O O O O O O O O O Hf Hf Hf O O O O Hf Hf O O O Hf O O Hf O Hf Hf O Hf O O O O Hf O O O O O O Ac O O Ac Ac O Ac O", "tags": "0001110010001000011100110010001011000011000011100001111111001111101111101221112211222212211111211122221112111111111222212222221111212121221222221111111111", "positions_angstrom": [[5.39, 8.342, 5.686], [2.246, 3.444, 5.77], [2.34, 6.485, 7.754], [2.466, 9.028, 11.25], [8.949, 5.17, 10.445], [6.181, 9.067, 12.766], [1.194, 2.421, 5.052], [0.856, 8.887, 6.268], [8.988, 4.075, 9.28], [4.861, 2.137, 6.384], [2.404, 6.354, 6.125], [0.125, 1.775, 7.377], [9.816, 9.371, 10.059], [1.341, 10.381, 5.831], [5.27, 7.155, 8.001], [6.27, 3.005, 6.396], [5.158, 4.375, 8.245], [4.528, 2.933, 10.546], [1.663, 1.452, 11.103], [5.6, 6.599, 12.141], [3.773, 2.955, 5.477], [7.704, 4.504, 8.28], [8.037, 7.947, 14.378], [2.876, 1.894, 14.599], [3.962, 6.274, 5.756], [1.108, 8.76, 7.866], [2.537, 8.171, 9.873], [6.443, 4.4, 7.249], [5.823, 9.786, 6.3], [7.312, 9.922, 5.711], [7.643, 0.201, 10.262], [1.628, 7.661, 5.53], [5.175, 2.319, 11.929], [7.422, 1.786, 10.208], [0.986, 2.712, 8.357], [5.941, 8.342, 8.857], [6.418, 5.698, 6.257], [5.719, 9.681, 7.928], [2.576, 0.109, 11.025], [1.018, 8.792, 11.975], [4.353, 1.982, 7.935], [0.433, 1.247, 5.874], [5.031, 0.62, 5.826], [8.786, 10.09, 6.263], [9.967, 8.831, 11.573], [5.308, 8.54, 10.301], [3.635, 8.49, 12.24], [1.553, 7.498, 8.767], [9.752, 8.802, 6.0], [9.444, 0.815, 5.412], [1.853, 4.984, 5.435], [3.026, 3.07, 13.467], [10.157, 6.1, 11.009], [5.174, 8.088, 11.854], [0.19, 1.214, 11.645], [2.36, 2.553, 12.094], [7.59, 9.208, 13.5], [6.462, 2.212, 9.043], [0.121, 3.906, 9.004], [8.699, 10.322, 7.879], [7.565, 8.279, 9.078], [6.839, 2.327, 11.656], [4.863, 0.888, 12.481], [0.481, 6.663, 9.682], [1.714, 1.982, 9.57], [2.088, 3.343, 7.369], [9.33, 7.36, 11.621], [8.431, 9.64, 9.292], [5.015, 2.938, 9.019], [8.771, 2.607, 9.971], [7.629, 0.058, 14.441], [5.295, 6.881, 6.4], [4.158, 0.605, 18.37], [8.072, 0.448, 22.677], [7.744, 9.198, 20.863], [5.22, 9.232, 18.484], [1.67, 0.526, 15.635], [1.354, 3.512, 19.062], [10.513, 0.452, 22.626], [5.216, 9.204, 20.667], [1.244, 7.702, 19.034], [0.862, 5.594, 14.285], [1.382, 3.948, 21.152], [2.821, 3.946, 22.679], [5.263, 7.452, 22.625], [9.218, 5.698, 22.252], [8.881, 9.161, 16.872], [8.072, 3.948, 22.681], [2.495, 2.198, 20.864], [8.42, 3.658, 16.201], [9.844, 8.956, 15.132], [1.943, 6.28, 15.946], [5.701, 2.391, 18.488], [6.634, 0.495, 18.993], [2.822, 0.447, 22.678], [10.619, 0.234, 14.493], [0.888, 9.303, 16.621], [9.23, 0.368, 18.748], [7.744, 2.199, 20.865], [3.967, 5.697, 22.253], [3.968, 9.196, 22.252], [6.632, 3.949, 21.153], [0.406, 5.417, 12.256], [7.648, 5.925, 18.503], [10.334, 8.998, 18.502], [2.494, 9.198, 20.864], [6.665, 2.098, 16.742], [6.521, 7.511, 18.957], [4.052, 3.243, 17.935], [6.697, 4.03, 19.043], [7.36, 5.356, 16.621], [9.309, 3.948, 18.146], [4.676, 3.33, 13.158], [3.199, 9.799, 15.304], [10.247, 2.107, 18.463], [1.381, 0.448, 21.153], [9.218, 2.198, 22.254], [10.513, 3.953, 22.622], [10.467, 2.205, 20.668], [7.711, 3.503, 14.368], [8.073, 7.448, 22.678], [1.382, 7.448, 21.15], [9.218, 9.198, 22.253], [2.822, 7.446, 22.676], [10.466, 9.207, 20.666], [10.466, 5.706, 20.667], [7.811, 0.327, 17.26], [1.403, 1.91, 17.046], [9.22, 1.775, 16.584], [3.176, 7.858, 15.977], [2.494, 5.696, 20.864], [2.715, 1.969, 18.618], [6.632, 7.448, 21.152], [10.113, 4.541, 15.394], [6.631, 0.447, 21.152], [4.685, 7.154, 15.095], [7.745, 5.697, 20.866], [10.513, 7.453, 22.623], [6.118, 9.745, 16.768], [3.967, 2.197, 22.254], [5.217, 2.203, 20.67], [5.262, 3.952, 22.625], [5.263, 0.449, 22.624], [5.216, 5.706, 20.668], [8.952, 9.626, 12.605], [1.258, 0.517, 19.091], [5.164, 0.651, 14.849], [9.284, 7.06, 18.355], [0.334, 7.521, 14.374], [9.108, 1.824, 13.213], [0.795, 5.605, 17.991], [2.459, 4.451, 13.976], [6.341, 5.801, 14.217], [3.811, 8.126, 17.777]]}, "run_times": ["melt and quench of 2 cells with the learned potential PET-MAD, 64 runs (154 atoms): 1,925 to 4,629 s each on 4 vCPUs (AMD EPYC, Intel Xeon).", "r²SCAN relaxation, 128 runs (154 atoms): 229 to 1,231 s each on 16 vCPUs (AMD EPYC, Intel Xeon).", "HSE06 single point, 4 runs (154 atoms): 626 to 1,275 s each on 16 vCPUs (AMD EPYC)."]}